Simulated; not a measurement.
{"formula": "LiGaMo2O8", "space_group": "P-1", "property": "electric field gradients and quadrupole couplings", "method": {"name": "r²SCAN", "program": "dft", "known_error": "In our tests on 74 crystals, 83 quadrupole couplings of various elements lay typically 10% from the measured ones, and within 25% four times in five, though small ones can be far off."}, "notes": ["The gradients are for atoms at rest. Vzz is the tensor's principal value of largest size. A coupling is the size of eQVzz/h, for the isotope's tabulated quadrupole moment Q (Stone, IAEA, INDC(NDS)-0833, 2021). A site's number counts its element's sites in the structure's order.", "The remaining notes are on the crystal's structure and ground state.", "In a wide-gap oxide of Ti, V, Nb, Ta, Mo or W, the gap in r²SCAN is typically 0 to 15% below the measured edge of absorption, by our tests."], "caution": "Some of these results are doubtful; see the notes after them.", "structure": {"cell": {"a": 6.719, "b": 7.09, "c": 7.309, "alpha": 91.03, "beta": 110.51, "gamma": 105.15}, "sites": [["Li", "2i", 0.229, 0.0518, 0.2496], ["Ga", "2i", 0.4048, 0.5998, 0.8199], ["Mo", "2i", 0.1774, 0.5334, 0.2842], ["Mo", "2i", 0.3314, 0.0755, 0.7872], ["O", "2i", 0.0914, 0.9822, 0.8299], ["O", "2i", 0.1146, 0.5518, 0.8465], ["O", "2i", 0.2412, 0.5396, 0.5404], ["O", "2i", 0.2525, 0.0753, 0.5381], ["O", "2i", 0.2807, 0.773, 0.2411], ["O", "2i", 0.3119, 0.3679, 0.2252], ["O", "2i", 0.422, 0.3414, 0.8887], ["O", "2i", 0.4812, 0.8837, 0.8462]], "relaxed_in": "r²SCAN", "starting_structure": "a measured one from the Crystallography Open Database"}, "values": {"sites": {"Li": {"Vzz_1e21_V_per_m2": -0.074, "asymmetry": 0.84, "isotope": "7Li", "quadrupole_coupling_size_MHz": 0.072, "highest_NQR_line_MHz": 0.04}, "Ga": {"Vzz_1e21_V_per_m2": -2.44, "asymmetry": 0.72, "Vzz_axis": "towards a neighbouring O", "isotope": "69Ga", "quadrupole_coupling_size_MHz": 10.1, "highest_NQR_line_MHz": 5.45}, "Mo1": {"Vzz_1e21_V_per_m2": 5.82, "asymmetry": 0.39, "isotope": "95Mo", "quadrupole_coupling_size_MHz": 3.1, "highest_NQR_line_MHz": 0.903}, "Mo2": {"Vzz_1e21_V_per_m2": -12.2, "asymmetry": 0.89, "isotope": "95Mo", "quadrupole_coupling_size_MHz": 6.47, "highest_NQR_line_MHz": 1.74}, "O1": {"Vzz_1e21_V_per_m2": -2.21, "asymmetry": 0.35, "isotope": "17O", "quadrupole_coupling_size_MHz": 1.37, "highest_NQR_line_MHz": 0.402}, "O2": {"Vzz_1e21_V_per_m2": 5.42, "asymmetry": 0.43, "isotope": "17O", "quadrupole_coupling_size_MHz": 3.36, "highest_NQR_line_MHz": 0.974}, "O3": {"Vzz_1e21_V_per_m2": 5.51, "asymmetry": 0.28, "isotope": "17O", "quadrupole_coupling_size_MHz": 3.41, "highest_NQR_line_MHz": 1.01}, "O4": {"Vzz_1e21_V_per_m2": 2.18, "asymmetry": 0.91, "isotope": "17O", "quadrupole_coupling_size_MHz": 1.35, "highest_NQR_line_MHz": 0.363}, "O5": {"Vzz_1e21_V_per_m2": 2.16, "asymmetry": 0.74, "isotope": "17O", "quadrupole_coupling_size_MHz": 1.34, "highest_NQR_line_MHz": 0.37}, "O6": {"Vzz_1e21_V_per_m2": 4.48, "asymmetry": 0.33, "isotope": "17O", "quadrupole_coupling_size_MHz": 2.77, "highest_NQR_line_MHz": 0.815}, "O7": {"Vzz_1e21_V_per_m2": -6.66, "asymmetry": 0.66, "isotope": "17O", "quadrupole_coupling_size_MHz": 4.12, "highest_NQR_line_MHz": 1.15}, "O8": {"Vzz_1e21_V_per_m2": 5.53, "asymmetry": 0.38, "isotope": "17O", "quadrupole_coupling_size_MHz": 3.43, "highest_NQR_line_MHz": 1.0}}}, "ground_state": {"method": "r²SCAN", "program": "dft", "energy_above_hull_meV_per_atom": 0, "magnetic_order": "none"}, "notes_on_the_results": {"notes": ["By Löwdin's projections, Ga's p orbital along the axis of Vzz holds 0.43 electrons, and the two across it 0.43 each on average. These counts move charge from anions to cations, so they compare only between sites with like neighbours, and to about 0.03 electron. In our tests an imbalance of under 0.2 electron followed the gradient poorly.", "Where the asymmetry is near 1, Vzz's sign and axis say little."]}, "run_times": {"this_property": ["r²SCAN single point with electric field gradients (24 atoms, 140 k-points): 19 s on 16 vCPUs (AMD EPYC).", "r²SCAN single point (24 atoms, 140 k-points): 22 s on 16 vCPUs (AMD EPYC).", "Together these used 11 vCPU-minutes."]}}